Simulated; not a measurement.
{"material": "Cmcm BaCu₄S₃(011) on Pnnm InS(010)", "family": "junctions of semiconductors and insulators", "design": {"substrate": "InS", "film": "BaCu4S3", "fit": 1}, "method": "One abrupt interface between two stoichiometric slabs in vacuum, at 0 K, with the film strained to the substrate. Indices are on the axes of each space group's standard setting. Each crystal was relaxed beforehand in r²SCAN+rVV10 in VASP. The learned potential PET-MAD ranked its faces and endings, and with D3 chose the arrangement, and but for magnetic metals and some other magnets set the film's thinning and inner displacements and each slab's far face, which DFT holds as they are. r²SCAN+rVV10 in our DFT code (PAW, 480 eV, dipole correction) relaxed up to 6 Å on each side of the interface, and the same atoms of each slab alone, for up to three pairs of endings. The values are those of the pair with the highest work of separation less the cost of its two cuts, which is the potential's less what the bare slabs gain in DFT. Band edges are those of the unstrained bulk crystals in HSE06, plus any spin–orbit shift from r²SCAN in VASP, lined up by the atoms' potentials in each slab's middle, and followed to the interface along any field there.", "check_against_measurements": {"summary": "The valence offsets were compared with published measurements on 103 pairs, whatever face was measured, and the conduction offsets on 40, many of them derived from measured gaps. They were 0.91 and 0.93 eV off (root mean square). Half of the valence offsets were within 0.38 eV, but 19 missed by over 1 eV, and the worst by 3.9 eV. Sorted afterwards, those with a face that is said to be made neutral by a partly filled plane, or with a warning of a field, did no better than predicting no change, and those with a gap of over 6 eV were about 1.2 eV off. The work and the dipole are unchecked. About a fifth of the library was added after this comparison: most of its magnets, ordered alloys and semimetals, every crystal of over 24 atoms, and those with Pr, Nd or a noble gas.", "properties": {"valence offset": {"bar": "missed, with a mean error in a change of 0.92 eV, against a bar of 0.35 and 1.76 for predicting no change", "least_change_taken_as_resolved": "0.95 eV"}, "conduction offset": {"bar": "missed, with a mean error in a change of 0.70 eV, against a bar of 0.35 and 1.42 for predicting no change", "least_change_taken_as_resolved": "0.95 eV"}}}, "known_limit": "Our DFT code often warns that a k-mesh, which is shifted off Γ, lacks the crystal's symmetry. For 107 bulk crystals with that warning, the HSE06 gaps were within 0.1 eV of VASP's. Its effect on the slabs is untested.", "warnings": ["Nothing tests how far the two crystals would react in time, or whether this interface could be grown. Other faces, endings or oxygen contents can give very different values."], "caution": "Some of these results are doubtful; see the notes after them.", "substrate": {"formula": "InS", "space_group": "Pnnm", "lattice_lengths_A": [4.488, 10.7, 3.954], "face": "(010)", "cells_in_the_ending": 1, "outer_planes_before_relaxing": "S, In at 0.4 Å, In at 2.9 Å", "on_the_relaxed_bare_face": "each element's outermost atom lies at a depth of 0.0 Å for S and 1.0 Å for In", "hse06_gap_eV": 1.89, "r2scan_rvv10_gap_without_spin_orbit_coupling_eV": 1.48, "spin_orbit_coupling_included": true, "bare_ionisation_energy_eV": 7.1, "bare_electron_affinity_eV": 5.21}, "film": {"formula": "BaCu4S3", "space_group": "Cmcm", "lattice_lengths_A": [3.927, 14.27, 10.082], "face": "(011)", "cells_in_the_ending": 1, "outer_planes_before_relaxing": "S₂, Cu₃S at 0.7 Å, Cu at 1.1 Å, Ba₂ at 1.7 Å", "on_the_relaxed_bare_face": "each element's outermost atom lies at a depth of 0.0 Å for S, 0.1 Å for Cu and 1.4 Å for Ba", "note": "The lattice lengths are the unstrained crystal's, and the bare levels the strained film's.", "hse06_gap_eV": 0.87, "r2scan_rvv10_gap_without_spin_orbit_coupling_eV": 0.17, "spin_orbit_coupling_included": true, "bare_ionisation_energy_eV": 4.94, "bare_electron_affinity_eV": 4.07}, "fit": "1 cell of BaCu₄S₃(011) on 4 of InS(010), with [100] along [001], in 71.0 Å² and 176 atoms; the film is strained by +2.7% and +0.7% in the plane and −1.1% along its normal", "values": {"valence_offset_eV": 1.06, "conduction_offset_eV": 0.04, "work_of_separation_J_per_m2": 1.06, "shortest_distance_across_A": 2.25, "interface_dipole_eV": -1.1, "alignment": "between types I and II, as the two conduction edges are nearly level"}, "standard_errors": {}, "definitions": {"valence_offset_eV": "The film's valence edge less the substrate's.", "conduction_offset_eV": "The film's conduction edge less the substrate's.", "work_of_separation_J_per_m2": "The energy to part the interface into two relaxed slabs, with the film still strained.", "shortest_distance_across_A": "The shortest distance between an atom of the substrate and one of the film.", "interface_dipole_eV": "How far joining raises the film's levels against the substrate's, from where a common vacuum level puts them."}, "search": ["the learned potential PET-MAD, with D3's dispersion, relaxed 32 placings, and has a work of separation of 1.04 J/m² for this one", "InS ends, before relaxing and in one cell of its face, in S, In at 0.4 Å, In at 2.9 Å", "BaCu₄S₃ ends, before relaxing and in one cell of its face, in S₂, Cu₃S at 0.7 Å, Cu at 1.1 Å, Ba₂ at 1.7 Å"], "other_endings": [], "bonding": "shortest distance across 2.25 Å (Cu–S, the film's atom first); contacts within 1.17 times their covalent radii and 0.7 Å of both atoms' shortest: Cu–S 7.0 per nm² at 2.25–2.46 Å, S–In 4.2 per nm² at 2.56–2.61 Å, Cu–In 1.4 per nm² at 3.06 Å, Ba–S 1.4 per nm² at 3.28 Å", "structure": {"cell_A": [[3.954, 0.0, 0.0], [0.0, 17.951, 0.0], [0.0, 0.0, 64.0]], "symbols": "S In In S S In In S S In In S S In In S S In In S S In In S S In In S S In In S S In In S S In In S S In In S S In In S S In In S S In In S S In In S S In In S S In In S S In In S S In In S S In In S S S Cu Cu Cu S Cu Ba Ba Cu S Cu Cu Cu S S S S Cu Cu Cu S Cu Ba Ba Cu S Cu Cu Cu S S S S Cu Cu Cu S Cu Ba Ba Cu S Cu Cu Cu S S S S Cu Cu Cu S Cu Ba Ba Cu S Cu Cu Cu S S S S Cu Cu Cu S Cu Ba Ba Cu S Cu Cu Cu S S S S Cu Cu Cu S Cu Ba Ba Cu S Cu Cu Cu S S", "substrate_atoms": 80, "positions_from_the_learned_potential_A": [[1.96, 1.84, 6.86], [3.94, 0.79, 7.84], [0.0, 3.92, 10.27], [1.98, 2.33, 10.61], [0.0, 0.08, 12.7], [1.98, 1.68, 13.06], [1.98, 2.8, 15.61], [0.0, 4.4, 15.97], [1.98, 2.16, 18.05], [0.0, 0.56, 18.41], [0.0, 3.93, 20.96], [1.98, 2.33, 21.32], [0.0, 0.08, 23.4], [1.98, 1.68, 23.76], [1.98, 2.8, 26.31], [0.0, 4.4, 26.67], [1.94, 2.24, 28.76], [3.93, 0.65, 29.04], [0.05, 4.26, 31.81], [2.1, 2.44, 32.23], [1.96, 6.33, 6.86], [3.94, 5.27, 7.84], [0.0, 8.41, 10.27], [1.98, 6.82, 10.61], [0.0, 4.57, 12.7], [1.98, 6.17, 13.06], [1.98, 7.29, 15.61], [0.0, 8.89, 15.97], [1.98, 6.65, 18.05], [0.0, 5.05, 18.41], [0.0, 8.42, 20.96], [1.98, 6.82, 21.32], [0.0, 4.57, 23.4], [1.98, 6.17, 23.76], [1.98, 7.29, 26.31], [0.0, 8.89, 26.67], [2.02, 6.61, 28.75], [0.06, 5.01, 29.1], [0.2, 8.14, 31.61], [2.18, 6.6, 32.13], [1.96, 10.81, 6.86], [3.94, 9.76, 7.84], [0.0, 12.9, 10.27], [1.98, 11.3, 10.61], [0.0, 9.06, 12.7], [1.98, 10.66, 13.06], [1.98, 11.78, 15.61], [0.0, 13.38, 15.97], [1.98, 11.13, 18.05], [0.0, 9.54, 18.41], [0.0, 12.9, 20.96], [1.98, 11.3, 21.32], [0.0, 9.06, 23.4], [1.98, 10.66, 23.76], [1.98, 11.78, 26.31], [0.0, 13.38, 26.67], [2.0, 11.1, 28.77], [0.03, 9.5, 29.14], [3.86, 12.88, 31.62], [1.91, 11.35, 32.06], [1.96, 15.3, 6.86], [3.94, 14.25, 7.84], [0.0, 17.39, 10.27], [1.98, 15.79, 10.61], [0.0, 13.55, 12.7], [1.98, 15.15, 13.06], [1.98, 16.27, 15.61], [0.0, 17.87, 15.97], [1.98, 15.62, 18.05], [0.0, 14.02, 18.41], [0.0, 17.39, 20.96], [1.98, 15.79, 21.32], [0.0, 13.55, 23.4], [1.98, 15.15, 23.76], [1.98, 16.27, 26.31], [0.0, 17.87, 26.67], [1.97, 15.66, 28.82], [3.95, 14.06, 29.11], [3.35, 0.03, 31.64], [1.39, 16.98, 32.84], [0.39, 16.48, 57.13], [2.36, 2.1, 57.14], [0.38, 0.85, 57.03], [2.35, 9.23, 56.48], [0.37, 7.63, 55.94], [2.35, 7.02, 56.69], [2.37, 16.76, 56.24], [0.38, 4.05, 55.75], [0.38, 13.74, 55.39], [2.36, 1.26, 55.05], [2.35, 11.15, 55.47], [0.38, 10.09, 54.89], [2.35, 8.03, 54.38], [0.39, 17.32, 54.85], [2.35, 15.68, 53.94], [0.38, 1.37, 53.87], [2.36, 4.57, 53.28], [0.38, 8.34, 53.17], [2.36, 6.64, 52.46], [0.37, 15.89, 52.69], [2.35, 13.9, 52.44], [0.38, 12.74, 52.38], [0.38, 4.67, 52.16], [2.36, 10.41, 51.63], [2.36, 1.48, 51.52], [0.38, 7.23, 51.0], [0.38, 17.0, 50.75], [2.36, 15.89, 50.65], [0.38, 14.13, 50.56], [2.36, 5.2, 50.55], [0.38, 3.76, 50.01], [2.36, 7.37, 49.93], [0.38, 10.51, 49.15], [2.36, 14.13, 49.07], [0.39, 12.69, 48.54], [2.36, 3.77, 48.53], [0.38, 2.0, 48.44], [2.36, 0.88, 48.34], [2.36, 10.66, 48.09], [0.38, 16.4, 47.56], [0.38, 7.47, 47.45], [2.36, 13.22, 46.93], [2.36, 5.04, 46.68], [0.38, 3.93, 46.58], [2.36, 2.16, 46.49], [0.38, 11.18, 46.48], [2.36, 9.74, 45.94], [0.38, 13.36, 45.86], [2.36, 16.5, 45.08], [0.38, 2.17, 45.0], [2.36, 0.73, 44.47], [0.38, 9.76, 44.46], [2.35, 7.98, 44.36], [0.38, 6.87, 44.26], [0.38, 16.64, 44.01], [2.36, 4.44, 43.48], [2.36, 13.45, 43.38], [0.38, 1.26, 42.85], [0.38, 11.03, 42.61], [2.36, 9.91, 42.51], [0.38, 8.15, 42.42], [2.36, 17.17, 42.41], [0.38, 15.73, 41.87], [2.36, 1.39, 41.79], [0.38, 4.54, 41.01], [2.36, 8.15, 40.93], [0.39, 6.72, 40.4], [2.36, 15.74, 40.39], [0.38, 13.97, 40.29], [2.36, 12.85, 40.19], [2.36, 4.68, 39.94], [0.38, 10.42, 39.41], [0.38, 1.49, 39.31], [2.31, 7.23, 38.82], [2.36, 17.18, 38.66], [0.36, 16.03, 38.59], [2.66, 13.83, 38.22], [0.38, 5.18, 38.26], [2.37, 3.77, 37.75], [0.33, 7.39, 37.76], [2.53, 10.81, 36.83], [0.65, 14.29, 37.17], [3.38, 12.69, 35.95], [0.47, 3.53, 36.31], [2.45, 1.91, 36.24], [0.46, 0.89, 35.96], [0.6, 10.43, 35.82], [2.52, 16.22, 35.66], [2.21, 6.96, 35.36], [1.71, 12.69, 34.04], [0.2, 4.71, 34.39], [2.18, 3.57, 34.27], [1.34, 1.16, 33.93], [2.2, 10.11, 33.89], [0.19, 9.0, 34.05], [3.72, 13.85, 34.0]], "relaxed_positions_A": [[1.96, 1.84, 6.86], [3.94, 0.79, 7.84], [0.0, 3.92, 10.27], [1.98, 2.33, 10.61], [0.0, 0.08, 12.7], [1.98, 1.68, 13.06], [1.98, 2.8, 15.61], [0.0, 4.4, 15.97], [1.98, 2.16, 18.05], [0.0, 0.56, 18.41], [0.0, 3.93, 20.96], [1.98, 2.33, 21.32], [0.0, 0.08, 23.4], [1.98, 1.68, 23.76], [1.98, 2.8, 26.31], [0.0, 4.4, 26.67], [1.94, 2.24, 28.76], [3.93, 0.63, 29.04], [0.15, 4.26, 31.81], [2.2, 2.44, 32.28], [1.96, 6.33, 6.86], [3.94, 5.27, 7.84], [0.0, 8.41, 10.27], [1.98, 6.82, 10.61], [0.0, 4.57, 12.7], [1.98, 6.17, 13.06], [1.98, 7.29, 15.61], [0.0, 8.89, 15.97], [1.98, 6.65, 18.05], [0.0, 5.05, 18.41], [0.0, 8.42, 20.96], [1.98, 6.82, 21.32], [0.0, 4.57, 23.4], [1.98, 6.17, 23.76], [1.98, 7.29, 26.31], [0.0, 8.89, 26.67], [2.02, 6.61, 28.74], [0.06, 5.01, 29.1], [0.21, 8.14, 31.61], [2.18, 6.58, 32.12], [1.96, 10.81, 6.86], [3.94, 9.76, 7.84], [0.0, 12.9, 10.27], [1.98, 11.3, 10.61], [0.0, 9.06, 12.7], [1.98, 10.66, 13.06], [1.98, 11.78, 15.61], [0.0, 13.38, 15.97], [1.98, 11.13, 18.05], [0.0, 9.54, 18.41], [0.0, 12.9, 20.96], [1.98, 11.3, 21.32], [0.0, 9.06, 23.4], [1.98, 10.66, 23.76], [1.98, 11.78, 26.31], [0.0, 13.38, 26.67], [2.0, 11.11, 28.75], [0.03, 9.5, 29.15], [3.86, 12.84, 31.64], [1.91, 11.31, 32.06], [1.96, 15.3, 6.86], [3.94, 14.25, 7.84], [0.0, 17.39, 10.27], [1.98, 15.79, 10.61], [0.0, 13.55, 12.7], [1.98, 15.15, 13.06], [1.98, 16.27, 15.61], [0.0, 17.87, 15.97], [1.98, 15.62, 18.05], [0.0, 14.02, 18.41], [0.0, 17.39, 20.96], [1.98, 15.79, 21.32], [0.0, 13.55, 23.4], [1.98, 15.15, 23.76], [1.98, 16.27, 26.31], [0.0, 17.87, 26.67], [1.95, 15.66, 28.8], [3.93, 14.05, 29.12], [3.29, 0.04, 31.62], [1.34, 17.03, 32.85], [0.39, 16.45, 57.15], [2.37, 2.07, 57.17], [0.39, 0.81, 57.05], [2.35, 9.2, 56.51], [0.38, 7.59, 55.97], [2.36, 6.99, 56.71], [2.37, 16.73, 56.27], [0.39, 4.01, 55.77], [0.38, 13.7, 55.42], [2.37, 1.22, 55.07], [2.36, 11.11, 55.49], [0.38, 10.05, 54.92], [2.35, 7.99, 54.41], [0.39, 17.28, 54.88], [2.36, 15.64, 53.97], [0.39, 1.34, 53.9], [2.37, 4.54, 53.31], [0.38, 8.3, 53.2], [2.37, 6.6, 52.48], [0.38, 15.85, 52.71], [2.36, 13.87, 52.47], [0.38, 12.7, 52.4], [0.39, 4.63, 52.18], [2.36, 10.38, 51.65], [2.36, 1.44, 51.55], [0.39, 7.2, 51.02], [0.39, 16.97, 50.78], [2.36, 15.85, 50.68], [0.38, 14.09, 50.59], [2.36, 5.16, 50.58], [0.39, 3.72, 50.04], [2.37, 7.33, 49.95], [0.39, 10.48, 49.18], [2.36, 14.09, 49.1], [0.39, 12.66, 48.57], [2.36, 3.73, 48.56], [0.38, 1.96, 48.46], [2.36, 0.84, 48.36], [2.36, 10.62, 48.11], [0.39, 16.36, 47.58], [0.39, 7.43, 47.48], [2.37, 13.19, 46.95], [2.36, 5.0, 46.7], [0.39, 3.89, 46.61], [2.36, 2.13, 46.52], [0.39, 11.15, 46.51], [2.36, 9.71, 45.97], [0.39, 13.32, 45.88], [2.36, 16.46, 45.11], [0.39, 2.13, 45.03], [2.37, 0.69, 44.5], [0.39, 9.72, 44.49], [2.36, 7.95, 44.39], [0.38, 6.83, 44.29], [0.39, 16.61, 44.04], [2.36, 4.4, 43.51], [2.36, 13.42, 43.41], [0.39, 1.22, 42.88], [0.39, 10.99, 42.63], [2.36, 9.88, 42.54], [0.38, 8.11, 42.45], [2.36, 17.13, 42.44], [0.39, 15.7, 41.89], [2.37, 1.36, 41.81], [0.39, 4.5, 41.04], [2.36, 8.12, 40.96], [0.39, 6.68, 40.43], [2.36, 15.71, 40.41], [0.38, 13.93, 40.32], [2.36, 12.82, 40.22], [2.36, 4.64, 39.97], [0.39, 10.39, 39.44], [0.39, 1.45, 39.34], [2.32, 7.16, 38.84], [2.36, 17.15, 38.67], [0.37, 16.0, 38.64], [2.61, 13.91, 38.29], [0.39, 5.11, 38.26], [2.35, 3.74, 37.76], [0.33, 7.34, 37.8], [2.52, 10.73, 36.84], [0.59, 14.28, 37.17], [3.34, 12.65, 35.99], [0.43, 3.48, 36.27], [2.41, 1.86, 36.27], [0.43, 0.86, 35.99], [0.59, 10.44, 35.8], [2.48, 16.17, 35.67], [2.24, 6.99, 35.37], [1.72, 12.67, 34.1], [0.23, 4.72, 34.38], [2.21, 3.57, 34.36], [1.36, 1.2, 33.99], [2.24, 10.16, 33.96], [0.21, 8.99, 34.03], [3.73, 13.82, 34.01]], "largest_force_eV_per_A": 0.024}, "notes_on_the_results": {"warnings": ["The slab of BaCu₄S₃ carries a field, by which its levels are put 0.18 eV higher at the interface than in its middle. The values are less sure for that.", "The joined cell has rearranged, moving an atom of S in InS by 1.6 Å and an atom of Cu in BaCu₄S₃ by 1.6 Å, and another search could end elsewhere.", "Alone, the slab of InS has rearranged, moving an atom of In by 1.4 Å. Its bare levels are that slab's, and the work is measured against it.", "The calculated cell of BaCu₄S₃ differs in shape from its measured one by over 5%, so the fit and the strains may not be the real crystal's."]}, "run_times": ["structure search with the learned potential PET-MAD and D3 (176 atoms): 328 s on 16 vCPUs (AMD EPYC).", "r²SCAN+rVV10 potentials and edges of a bulk crystal in our DFT code, 2 runs (8 to 16 atoms): 7 to 10 s each on 16 vCPUs (AMD EPYC, Intel Xeon).", "HSE06 band edges of a bulk crystal in our DFT code, 2 runs (8 to 16 atoms): 8 to 11 s each on 16 vCPUs (AMD EPYC).", "r²SCAN+rVV10 relaxation of a slab in our DFT code, 3 runs (80 to 176 atoms): 185 to 879 s each on 16 vCPUs (Intel Xeon).", "r²SCAN+rVV10 single point of a slab in our DFT code (176 atoms): 313 s on 60 vCPUs (Intel Xeon).", "r²SCAN+rVV10 single point of a slab in our DFT code, 2 runs (80 to 96 atoms): 152 to 449 s each on 16 vCPUs (Intel Xeon)."]}